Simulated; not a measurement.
{"formula": "Li2Ca3Br8", "space_group": "Cmce", "property": "spin–orbit splittings at the band edges", "method": {"name": "r²SCAN with spin–orbit coupling", "program": "dft", "known_error": "In our tests on 11 semiconductors with no atom heavier than tellurium, r²SCAN's split-off energies were typically 5% under the measured ones (in Carrier and Wei, arXiv:cond-mat/0403409), while its gaps are usually too narrow, and its spin splittings have had only one test against measurement (Sakano et al., arXiv:1205.3005)."}, "notes": ["The bands, and so the gap, were made self-consistent with spin–orbit coupling, with no atom moved.", "The crystal has an inversion, which with time reversal keeps every level twofold, so no band's spins are split.", "The remaining notes are on the crystal's structure and ground state.", "The gap of a halide in r²SCAN+rVV10 is typically 25 to 35% too narrow, by our tests."], "values": {"r²SCAN_gap_without_the_coupling_eV": 5.11, "r²SCAN_gap_with_the_coupling_eV": 5.03, "valence_top_at": "Γ", "conduction_bottom_at": "Γ", "valence_spin_splitting_meV": 0, "valence_spin_splitting_coefficient_α_eV_Å": 0, "conduction_spin_splitting_meV": 0, "conduction_spin_splitting_coefficient_α_eV_Å": 0}, "structure": {"cell": {"a": 8.433, "b": 15.928, "c": 11.56}, "sites": [["Li", "8f", 0, 0.1189, 0.3931], ["Ca", "4a", 0, 0, 0], ["Ca", "8e", 0.25, 0.3545, 0.25], ["Br", "8f", 0, 0.0138, 0.7486], ["Br", "8f", 0, 0.2356, 0.2458], ["Br", "16g", 0.2441, 0.1255, 0.9964]], "relaxed_in": "r²SCAN+rVV10", "starting_structure": "a calculated one from the Alexandria database"}, "ground_state": {"method": "r²SCAN+rVV10", "program": "dft", "energy_above_hull_meV_per_atom": 21, "magnetic_order": "none"}, "notes_on_the_results": {"notes": ["Without the coupling, neither edge is a threefold level that lies clear of the other bands, so no split-off energy is given."]}, "run_times": {"this_property": ["r²SCAN single point (26 atoms, 18 k-points): 26 s on 4 vCPUs (Intel Xeon).", "r²SCAN single point (26 atoms, 72 k-points): 17 s on 16 vCPUs (Intel Xeon).", "r²SCAN single point with band energies, 2 runs (26 atoms, 18 k-points): 13 s (bands at 8 k-points) and 23 s (bands at 39 k-points) on 16 vCPUs (Intel Xeon).", "r²SCAN+SOC single point with band energies (26 atoms, 18 k-points, with a search for the band edges over many further k-points): 58 s on 16 vCPUs (Intel Xeon).", "Together these used 31 vCPU-minutes."]}}